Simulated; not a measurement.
{"formula": "NaPb2GaBr6", "space_group": "R3", "property": "refractive index and optical absorption", "method": {"name": "r²SCAN+rVV10 by independent particles, moved to HSE06's gap, without excitons, local fields, phonons or spin–orbit coupling", "program": "dft", "known_error": "In our tests on 54 crystals with direct gaps over 1.2 eV, it missed the refractive index measured below the gap by 3% on average, while Abbe numbers were about a quarter too high, and absorption near the edge was often only half the measured."}, "notes": ["If p, d or f levels of Pb form a band edge, spin–orbit coupling mixes them, which can brighten a weak or forbidden transition, though not one that parity forbids.", "The onsets share the error of HSE06's gap. In our tests on 56 compounds of Tl, Pb or Bi, HSE06 without spin–orbit coupling missed the measured gap by 0.5 eV on average, and was usually too wide.", "If this is a halide perovskite, its gap with the coupling is far too narrow: in our tests by 0.5 eV with germanium, and in static cubic cells by 1.1 to 2.1 with tin and 1.5 with lead.", "Coordinates of k are in the reciprocal axes of the conventional cell.", "The remaining notes are on the crystal's structure and ground state.", "Without spin–orbit coupling, the gap in r²SCAN+rVV10 of a halide of Tl or Pb is typically about 10% too narrow.", "With spin–orbit coupling a gap in r²SCAN+rVV10 is usually too narrow, so it needn't be nearer the real one than the gap without."], "caution": "Some of these results are doubtful; see the notes after them.", "structure": {"cell": {"a": 7.566, "c": 20.517}, "sites": [["Na", "3a", 0, 0, 0], ["Pb", "3a", 0, 0, 0.1941], ["Pb", "3a", 0, 0, 0.6896], ["Ga", "3a", 0, 0, 0.4954], ["Br", "9b", 0.0097, 0.3199, 0.5977], ["Br", "9b", 0.037, 0.6747, 0.762]], "relaxed_in": "r²SCAN+rVV10", "starting_structure": "a calculated one from the Alexandria database"}, "values": {"refractive_index_at_long_wavelengths": 2.12, "electronic_permittivity": 4.5, "refractive_index_at_589_nm": 2.24, "refractive_index_at_589_nm_by_polarisation": {"across c": 2.24, "along c": 2.23}, "birefringence_at_long_wavelengths": 0.011, "birefringence_at_589_nm": 0.01, "abbe_number": 13, "onset_of_direct_absorption_at_1_per_μm_eV": 3.41, "onset_above_band_gap_eV": 0.24, "onset_of_direct_absorption_at_10_per_μm_eV": 3.57, "direct_absorption_at_589_nm_per_μm": 0, "efficiency_of_an_ideal_solar_cell_0.5_μm_thick_by_direct_absorption_percent": 1.5}, "ground_state": {"method": "r²SCAN+rVV10", "program": "dft", "energy_above_hull_meV_per_atom": 82, "magnetic_order": "none"}, "notes_on_the_results": {"notes": ["Every transition is moved up by 0.41 eV, which makes the least direct gap 3.41 eV, as in HSE06. The band gap in HSE06 is 3.17 eV, and without phonons nothing is absorbed between the two.", "The transition across r²SCAN+rVV10's least direct gap, at a point near k = (0.1, 0, 0.42), is weak: its Kane energy 2|p|²/m is 0.41 eV, as a mean over polarisations (0.30 across c and 0.62 along c). The first transition at that point whose mean Kane energy is 1 eV or more lies 0.44 eV higher.", "Up to 10 eV, the mean ε₂, smoothed by 0.1 eV, has a peak of 9.9 at 5.4 eV.", "Sunlight (AM1.5G) offers 1.1 mA/cm² above the band gap of 3.17 eV, of which a film 500 nm thick on a mirror, with no reflection at its front, absorbs 0.6 by direct transitions. With only the radiative loss of a perfect absorber with that gap, a film's efficiency would be 1.5%.", "Spin–orbit coupling, which is left out, narrows the least direct gap by 1.04 eV, and may move the onsets by as much. The Abbe number would be lower, with the edge so near to blue light. A solar cell's efficiency could be far from this one."]}, "run_times": {"this_property": ["HSE06 single point with band energies (10 atoms, 3×3×3 k-mesh, bands at 6 k-points): 37 s on 16 vCPUs (Intel Xeon).", "r²SCAN+rVV10 single point with independent-particle optics (10 atoms, 4×4×4 k-mesh, 105 bands, k·p interpolation between the k-points): 75 s on 4 vCPUs (Intel Xeon).", "r²SCAN+rVV10 single point with independent-particle optics (10 atoms, 4×4×4 k-mesh, 1 k-point for the optics, 24 empty bands): 81 s on 4 vCPUs (Intel Xeon).", "Together these used 20 vCPU-minutes."]}}